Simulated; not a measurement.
{"property": "adsorption energy", "adsorbate": "OH", "adsorbate_name": "hydroxyl radical", "adsorbate_formula": "HO", "surface": "bare rutile GeO₂(110)", "series": ["Adsorption of OHx on bare rutile GeO₂(110), changing the number of H", "Adsorption of the radicals CH3, NH2, OH and F on bare rutile GeO₂(110), changing the element", "Adsorption of OH on the bare (110) faces of rutile oxides, changing the metal"], "definition": "The energy of the slab with one adsorbate, less those of the relaxed clean slab and the free adsorbate, so that a negative one means binding. It has no zero-point, thermal or spin–orbit term.", "method": "Plane-wave PAW DFT, with a dipole correction and Gaussian smearing of 0.01 eV, extrapolated to none. r²SCAN+rVV10 relaxed the slabs at a cutoff of 570 eV with the Γ point. rev-vdW-DF2, RPBE-D3 and HSE06-D3 are self-consistent single points on those structures, at 510 eV. D3 is the dftd3 library's, with zero damping for RPBE and Becke–Johnson damping for HSE06. The free adsorbate is in a box, at Γ. The DFT code's cutoffs are the middle of a smooth edge, and its single points have its search for lower electronic states. Its runs with the adsorbate are spin-polarised, with the total moment held. This state may have a partly filled band, so it and the clean slab also had single points with a Γ-centred 3×3 mesh, with a free moment, which ended at 1.0 μB. Those move its energy in r²SCAN+rVV10 only by 0.03 eV (2% of the first value), and the first mesh's values are kept.", "slab": "The slab was cut from the bulk crystal, with 4 trilayers, of which the lowest 2 are held. Its back is bare and relaxed. Its cell has 96 O and 48 Ge, and one adsorbate on one side, which is 0.93 per nm².", "search": "The learned potential PET-MAD with D3 proposed poses from 80 starts and 24 further moves. DFT took a few steps in 2 trials, and went on to relax 1. The search was for the whole molecule, and didn't look for its reactions, whose products may lie much lower. Starts were put in contact, so a barrier may lie between the gas and a structure here.", "known_errors": "Against 25 measured energies of small molecules on bare MgO, TiO₂ and ZnO, r²SCAN+rVV10 passed our check. It missed them by 0.12 eV on average (20% of their mean), always binding too strongly, and changes between like cases by 0.08 eV (23%). The other methods' errors in the energies were 9% in rev-vdW-DF2, 17% in RPBE-D3, 24% in HSE06-D3 and 19% in ωB97M-V. None of those adsorbates was a radical or a reactive fragment, so this case counts as unchecked. In 76 adsorptions of molecules on silicon and, less often, its oxide and nitride, mostly weak ones, the mean differences from our values corrected to CCSD(T) were 8% (0.05 eV) for r²SCAN+rVV10, 10% for rev-vdW-DF2, 12% for ωB97M-V, 15% for RPBE-D3 and 17% for HSE06-D3. In 70 random cases, two searches that were at least as thorough as this one differed by over 0.05 eV in five (by up to 1.2 eV, or about 50%), and in a sixth only one of them found a minimum with the molecule whole. So a lower structure is missed in a few per cent or more. In 25 cases, 1.3 to 2 times the area moved the energy by 0.02 eV on average (1%), and 0.19 at most. In 27 cases on nine crystalline faces, a slab half as thick again moved it by 0.01 eV on average (1%) and 0.08 at most, but on rutile TiO₂(110) the thickness moved it by up to 0.3 eV (12%).", "notes": ["Binding on this face changes with the number of layers. On the bare slab, split water is bound about 0.1 eV (7%) more weakly than with five or six."], "doubts": ["Some of these results are doubtful; see the notes after them."], "adsorption_energy_eV": {"r²SCAN+rVV10": -1.39, "rev-vdW-DF2": -1.65, "RPBE-D3": -1.38, "HSE06-D3": -0.55}, "agreement": "The 4 functionals agree on the sign. They span 1.10 eV, or 79% of r²SCAN+rVV10's value.", "in_r²SCAN+rVV10": {"geometry": {"about": "A bond here is a distance within 0.4 Å of the sum of two covalent radii, or 0.3 Å with H.", "binding": "Its O is bonded to 1 Ge of the surface. It donates 1 hydrogen bond.", "bonds_to_the_surface": {"adsorbate O to surface Ge (which had bonds to 5 O)": {"ang": [1.79], "bond_index_ICOBI": [0.72]}}, "hydrogen_bonds_ang": [{"adsorbate O–H···O": 2.19}], "height_of_its_lowest_O_over_the_outermost_O_ang": 0.68, "its_most_changed_bonds_free_and_adsorbed_ang": {"O–H": [[0.973, 0.972]]}, "largest_move_in_the_slab_but_for_H_ang": {"Ge": 0.33}, "shortest_distance_to_its_periodic_images_ang": 10.1}, "parts_of_the_energy_eV": {"straining_the_slab": 1.32, "straining_the_adsorbate": 0.0, "joining_the_two_in_those_shapes": -2.71}, "rVV10's_term_within_the_whole_eV": -0.14, "bader_charges_e": {"net_on_the_adsorbate's_atoms": -0.5, "at_its_closest_bonds_before_and_after": {"adsorbate O": [-0.56, -1.11], "surface Ge (which had bonds to 5 O)": [2.53, 2.56]}}, "dipole_of_the_free_adsorbate_debye": 1.64, "shift_of_the_vacuum_level_on_adsorption_eV": 0.12, "moments_muB": {"free_adsorbate": 1.0, "clean_slab": 0.0, "slab_with_the_adsorbate": 1.0, "of_which_on_the_adsorbate_by_hirshfeld": 0.14, "largest_on_an_atom_of_the_slab": {"O": 0.11}}, "vibrations": {"about": "Harmonic and unscaled. The slab is fixed but for atoms bonded to the adsorbate (unless 6.5 or more times as heavy as their partner), so some modes are partly the slab's. The zero-point change is with all of it fixed. The adsorbed list has only modes with over 12% of their kinetic energy on the adsorbate. Modes against the surface are rough, and those under 100 cm⁻¹ aren't listed.", "free_per_cm": [3716], "adsorbed_per_cm": [3641, 1017, 599, 381, 195, 187, 122], "change_of_zero_point_energy_on_adsorption_eV": 0.14}, "structure": {"about": "In Å, from the slab's nearest atom, with z along the outward normal.", "cell_ang": [[10.619, 0.0, 0.0], [3.333, 10.083, 0.0], [0.0, 0.0, 29.0]], "adsorbate": ["O 0.05 -0.07 1.79", "H 0.60 -0.84 2.04"], "nearest_atoms_of_the_slab": ["Ge 0.00 0.00 0.00", "O 1.77 -2.44 1.11", "O -0.53 -1.84 -0.15", "O 1.91 -0.07 -0.15", "O 0.51 1.83 -0.09", "O -1.90 0.08 -0.09", "Ge 0.64 -3.34 0.02", "Ge 2.97 -1.65 0.02", "O -1.81 2.50 1.11", "Ge 2.33 1.69 -0.35", "Ge -2.34 -1.68 -0.35", "O -0.51 -4.20 1.12", "O 4.14 -0.83 1.12", "O -0.01 0.01 -2.04"]}}, "orbital_levels_from_the_vacuum_eV": {"about": "A thin slab's edges differ from a thick crystal's, and may be those of either face. An empty level within 1.2 eV of the vacuum is left out.", "r²SCAN+rVV10": {"clean_slab_over_the_whole_zone": {"highest_filled": -8.26, "lowest_empty": -5.97}, "free_adsorbate": {"highest_filled": -7.69, "lowest_empty": -5.34}, "with_the_adsorbate_on_the_mesh": {"highest_filled": -8.31, "lowest_empty": -8.29, "shares_of_those_on_the_adsorbate": [0.81, 0.0]}}, "HSE06": {"clean_slab_over_the_whole_zone": {"highest_filled": -9.12, "lowest_empty": -5.63}, "free_adsorbate": {"highest_filled": -8.82, "lowest_empty": -4.72}, "with_the_adsorbate_on_the_mesh": {"highest_filled": -8.9, "lowest_empty": -8.7, "shares_of_those_on_the_adsorbate": [0.62, 0.18]}}}, "notes_on_the_results": {"doubts": ["In HSE06, the DFT code gave the warning gap_may_close for the slab with the adsorbate.", "Its unpaired spin is spread over the slab in r²SCAN+rVV10. A self-trapped state, which could be lower, above all in a hybrid, wasn't searched for.", "With the adsorbate the slab has little or no gap in r²SCAN+rVV10, so the energy may depend more than usual on the cell, the mesh and the functional."]}, "runs_below": "They are those on the slab with its adsorbate, and any that ran out of memory. The references' had like inputs, and are left out with their warnings. The first steps were stopped after six on purpose, which the DFT code can call a failure.", "run_times": ["search for poses with the learned potential PET-MAD-S 1.6.0 and D3 (146 atoms): 500 s on 16 vCPUs (Intel Xeon).", "r²SCAN+rVV10 first steps from several poses in the DFT code (146 atoms): 259 s on 8 vCPUs (AMD EPYC).", "r²SCAN+rVV10 forces at displaced structures, for vibrations, in the DFT code (146 atoms): 2,315 s on 8 vCPUs (Intel Xeon).", "r²SCAN+rVV10 single point (146 atoms): 316 s on 8 vCPUs (AMD EPYC).", "rev-vdW-DF2 and RPBE single points (146 atoms): 303 s on 8 vCPUs (AMD EPYC).", "run in the DFT code that needed more memory: 4,010 s on 8 vCPUs (AMD EPYC).", "HSE06 single point (146 atoms): 3,627 s on 16 vCPUs (Intel Xeon).", "r²SCAN+rVV10 single point (146 atoms): 656 s on 32 vCPUs (Intel Xeon)."]}